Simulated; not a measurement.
{"material": "amorphous Al₅₁Hf₄₉ oxynitride with 24% N", "family": "amorphous high-κ oxides", "design": {"base": "Al", "second": "Hf", "second_percent": 49, "third": null, "third_percent": 0, "fourth": null, "fourth_percent": 0, "nitrogen": 24}, "nominal_atomic_percent": {"Al": 19.94, "Hf": 19.16, "N": 14.62, "O": 46.29}, "method": "One cell of this glass, which learned potentials quenched from the melt and DFT then relaxed. One cell's values scatter about the glass's. Springs kept the hot anions from pairing. So fast a quench leaves more disorder than a real glass has, and the composition may really crystallise or unmix. VASP then calculated the cells in r²SCAN+rVV10 at one k-point, without spin. A cell counts as relaxed if no force is over 0.15 eV/Å. A learned potential proposes how the ions follow a strain or a field, and directions in which it slides are pinned. That can leave one cell's modulus a fifth too high. The moduli are Voigt's averages, an upper bound. Neighbours are counted within 1.32 times the cation's usual distance to its three nearest anions, and their means are over the cations. The mean bond length averages each kind of bond's median. The formation energy is from the elements' crystals and molecules, whose runs had their own cutoff and k-meshes, with no correction. The electrons' responses are plain r²SCAN's. The spectrum is of independent electrons on a finer mesh, with the empty bands raised by HSE06's shift. Tauc's line is fitted where α is 30,000 to 200,000 per cm, and no gap is given where it ends well below the cells' lowest transitions. The index is at 633 nm, from ε∞ in a finite field, with that spectrum's dispersion.", "check_against_measurements": {"summary": "Against measurements on dense films and bulk glasses of oxides and oxynitrides, this method's mean error, and its root-mean-square error in a change, were: density 1% low and 5% (45 cases); Young's modulus 18% low and 21% (29 cases); index 1% high and 3% (34 cases); dielectric constant κ 3% low and 37% (76 cases); Tauc gap 13% low and 23% (31 cases, and 1 with no value). Over amorphous materials of all sorts, they were 1% high and 2% for 50 bond lengths, and 1% high and 13% for 53 coordination numbers. No formation energy or thermal conductivity was compared.", "properties": {"density": {"bar": "met", "least_change_taken_as_resolved": "12%"}, "Young's modulus": {"bar": "missed, with an error in a change of 21% (23% among films), against a bar of 11% and 64% for predicting no change", "least_change_taken_as_resolved": "26%"}, "refractive index": {"bar": "missed, with an error in a change of 4.1% among films, against a bar of 3.5% and 19% for predicting no change", "least_change_taken_as_resolved": "7%"}, "dielectric constant κ": {"bar": "missed, with an error in a change of 37% (45% among films), against a bar of 15% and 90% for predicting no change", "least_change_taken_as_resolved": "57%"}, "Tauc gap": {"bar": "missed, with an error in a change of 23%, against a bar of 9% and 39% for predicting no change", "least_change_taken_as_resolved": "26%"}, "mean bond length": {"bar": "missed, with an error in a change of 2.7% among films, against a bar of 2% and 22% for predicting no change", "least_change_taken_as_resolved": "4%"}, "mean coordination number": {"bar": "missed, with an error in a change of 13% (15% among films), against a bar of 10% and 69% for predicting no change", "least_change_taken_as_resolved": "17%"}}}, "atoms_in_the_cell": {"Al": 19, "Hf": 20, "N": 15, "O": 46}, "density_g_per_cm3": 7.104, "youngs_modulus_gpa": 149.076, "mean_coordination": 5.231, "mean_bond_length_angstrom": 2.004, "formation_energy_ev_per_atom": -2.966, "static_dielectric_constant": 16.192, "refractive_index": 2.077, "tauc_gap_ev": 4.368, "bulk_modulus_gpa": 137.198, "shear_modulus_gpa": 56.515, "electronic_dielectric_constant": 4.158, "hse06_gap_between_levels_at_gamma_ev": 4.216, "failures": [], "structure_from_the_learned_potential": {"cubic_cell_side_angstrom": 10.564, "positions_angstrom": {"Al": [[5.545, 6.018, 10.188], [6.821, 2.496, 4.19], [6.226, 10.453, 9.16], [9.252, 6.086, 6.976], [3.347, 2.895, 8.95], [7.74, 8.289, 10.312], [6.425, 7.627, 2.722], [8.838, 9.273, 7.524], [6.664, 6.962, 7.645], [10.172, 6.39, 0.066], [3.235, 2.619, 1.422], [4.088, 6.56, 2.199], [0.654, 3.169, 10.436], [1.059, 0.455, 8.831], [1.011, 8.766, 3.456], [1.443, 0.968, 2.229], [1.461, 5.601, 2.962], [0.492, 3.331, 7.685], [10.174, 9.366, 1.118]], "Hf": [[8.524, 4.266, 9.461], [3.388, 7.839, 5.025], [3.49, 9.637, 0.566], [3.459, 5.428, 7.272], [8.83, 0.895, 10.13], [2.341, 3.028, 4.945], [10.125, 0.491, 5.459], [8.95, 7.911, 4.156], [5.459, 5.175, 4.904], [3.818, 10.562, 7.46], [2.298, 5.625, 0.068], [6.812, 10.452, 2.327], [3.95, 0.406, 4.105], [1.176, 8.128, 7.988], [9.763, 4.051, 4.878], [7.593, 4.898, 1.904], [6.486, 9.925, 5.651], [9.246, 2.043, 2.411], [6.221, 2.573, 0.365], [6.092, 2.545, 7.554]], "N": [[2.445, 7.187, 6.772], [0.972, 4.321, 4.127], [4.915, 6.976, 3.774], [5.952, 0.853, 4.331], [10.407, 9.145, 4.917], [8.467, 2.914, 0.508], [8.879, 0.132, 1.532], [10.52, 4.689, 9.684], [2.487, 3.529, 10.503], [2.791, 1.97, 3.192], [7.95, 9.745, 9.106], [5.8, 0.545, 7.454], [4.47, 9.381, 5.841], [7.211, 8.992, 3.838], [3.63, 4.619, 5.307]], "O": [[0.675, 5.919, 1.413], [1.165, 7.035, 9.634], [5.664, 6.227, 1.386], [4.538, 3.753, 7.841], [2.276, 9.595, 8.8], [8.374, 0.034, 6.319], [0.187, 1.054, 3.564], [6.438, 4.489, 10.169], [0.05, 10.427, 10.182], [1.28, 9.729, 1.869], [9.104, 4.139, 2.912], [7.823, 5.651, 7.89], [0.085, 10.165, 7.496], [5.362, 6.269, 6.694], [6.453, 7.317, 9.378], [9.155, 6.086, 5.22], [6.808, 8.609, 1.231], [7.778, 6.53, 2.975], [4.87, 3.059, 1.588], [3.957, 5.902, 9.402], [4.655, 9.737, 9.493], [8.452, 5.834, 0.302], [7.432, 8.245, 6.735], [9.482, 8.054, 0.057], [7.147, 1.962, 2.434], [2.556, 9.475, 4.108], [1.859, 7.157, 3.686], [9.865, 4.418, 6.99], [0.097, 2.1, 8.996], [7.754, 2.469, 8.632], [6.473, 3.405, 5.781], [9.791, 7.641, 7.601], [6.673, 0.611, 0.187], [4.677, 10.094, 2.146], [2.527, 1.423, 8.347], [8.685, 2.23, 4.553], [0.452, 2.22, 1.335], [10.065, 8.163, 2.546], [3.322, 1.319, 5.848], [6.392, 4.161, 3.444], [3.334, 7.627, 0.993], [4.936, 2.079, 9.471], [2.08, 4.035, 7.783], [2.994, 5.213, 2.057], [2.735, 0.937, 0.808], [0.55, 2.38, 6.089]]}}, "structure_relaxed_by_dft": {"cubic_cell_side_angstrom": 10.553, "positions_angstrom": {"Al": [[5.548, 6.007, 10.172], [6.811, 2.5, 4.177], [6.212, 10.434, 9.154], [9.242, 6.068, 6.962], [3.346, 2.889, 8.935], [7.729, 8.281, 10.298], [6.423, 7.629, 2.713], [8.834, 9.256, 7.505], [6.659, 6.957, 7.629], [10.161, 6.377, 0.065], [3.234, 2.633, 1.42], [4.092, 6.551, 2.203], [0.644, 3.177, 10.433], [1.064, 0.46, 8.842], [1.012, 8.761, 3.46], [1.449, 0.974, 2.225], [1.455, 5.592, 2.962], [0.486, 3.327, 7.684], [10.161, 9.352, 1.122]], "Hf": [[8.519, 4.256, 9.431], [3.379, 7.823, 5.027], [3.441, 9.626, 0.552], [3.447, 5.431, 7.275], [8.826, 0.899, 10.104], [2.339, 3.022, 4.96], [10.113, 0.5, 5.459], [8.943, 7.9, 4.166], [5.461, 5.178, 4.907], [3.802, 10.521, 7.454], [2.3, 5.636, 0.078], [6.793, 10.451, 2.314], [3.946, 0.404, 4.091], [1.163, 8.139, 7.999], [9.747, 4.029, 4.883], [7.582, 4.908, 1.915], [6.487, 9.916, 5.635], [9.243, 2.038, 2.407], [6.224, 2.573, 0.366], [6.077, 2.528, 7.553]], "N": [[2.445, 7.21, 6.79], [0.969, 4.312, 4.139], [4.924, 6.986, 3.772], [5.951, 0.849, 4.304], [10.4, 9.136, 4.928], [8.481, 2.896, 0.492], [8.871, 0.129, 1.538], [10.517, 4.692, 9.651], [2.48, 3.533, 10.483], [2.803, 1.974, 3.192], [7.938, 9.725, 9.085], [5.781, 0.526, 7.445], [4.476, 9.377, 5.822], [7.21, 8.991, 3.826], [3.625, 4.637, 5.299]], "O": [[0.664, 5.893, 1.415], [1.157, 7.033, 9.634], [5.664, 6.213, 1.38], [4.531, 3.752, 7.829], [2.273, 9.587, 8.854], [8.364, 0.038, 6.323], [0.204, 1.059, 3.565], [6.435, 4.477, 10.129], [0.05, 10.412, 10.18], [1.294, 9.718, 1.863], [9.084, 4.138, 2.927], [7.804, 5.635, 7.862], [0.104, 10.154, 7.496], [5.345, 6.27, 6.691], [6.459, 7.303, 9.36], [9.14, 6.061, 5.209], [6.803, 8.604, 1.226], [7.785, 6.539, 2.969], [4.865, 3.09, 1.572], [3.956, 5.893, 9.395], [4.648, 9.722, 9.493], [8.448, 5.806, 0.293], [7.441, 8.221, 6.697], [9.466, 8.038, 0.065], [7.136, 1.974, 2.416], [2.545, 9.47, 4.124], [1.862, 7.149, 3.685], [9.841, 4.403, 6.993], [0.095, 2.096, 8.991], [7.754, 2.44, 8.613], [6.458, 3.396, 5.773], [9.776, 7.621, 7.601], [6.674, 0.611, 0.174], [4.653, 10.099, 2.127], [2.517, 1.42, 8.333], [8.667, 2.203, 4.546], [0.459, 2.231, 1.342], [10.065, 8.155, 2.554], [3.313, 1.317, 5.845], [6.383, 4.162, 3.44], [3.325, 7.611, 0.994], [4.935, 2.076, 9.453], [2.077, 4.029, 7.751], [2.99, 5.205, 2.059], [2.732, 0.953, 0.8], [0.539, 2.379, 6.085]]}}, "run_times": ["melt and quench on the learned potential PET-MAD-S 1.6 (with VASP's single points, to correct its pressure), 6 runs (97 to 102 atoms): 7,123 to 8,279 s each on 4 vCPUs (AMD EPYC).", "r²SCAN+rVV10 relaxation in VASP, 6 runs (97 to 102 atoms): 293 to 574 s each on 16 vCPUs (AMD EPYC, Intel Xeon).", "r²SCAN response to a field in VASP, 4 runs (100 to 102 atoms): 719 to 1,731 s each on 16 vCPUs (AMD EPYC, Intel Xeon).", "r²SCAN+rVV10 force constants in VASP, 4 runs (100 to 102 atoms): 526 to 689 s each on 16 vCPUs (AMD EPYC).", "r²SCAN+rVV10 elastic constants in VASP, 6 runs (97 to 102 atoms): 743 to 1,430 s each on 16 vCPUs (AMD EPYC, Intel Xeon).", "HSE06 levels in VASP, 4 runs (100 to 102 atoms): 142 to 282 s each on 16 vCPUs (AMD EPYC, Intel Xeon).", "r²SCAN optical spectrum in VASP, 4 runs (100 to 102 atoms): 643 to 1,006 s each on 16 vCPUs (AMD EPYC, Intel Xeon)."]}